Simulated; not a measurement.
{"formula": "Zr4Ag3", "space_group": "I4/mmm", "property": "plasma frequency and Fermi velocity", "method": {"name": "r²SCAN", "program": "The DFT code and BoltzTraP2 26.3.1", "known_error": "In our tests on 28 metals, its plasma frequencies missed the measured ones by 13% in the median and were mostly too high, most of all in the magnets Fe and FeSn, at 1.7 and 2.6 times the measured."}, "notes": ["BoltzTraP2 interpolated the bands from 370 irreducible k-points. The sums over the Fermi surface are at 300 K, without spin–orbit coupling. The plasma frequency is Drude's, unscreened. All electrons are taken to have one mean free path λ, which isn't calculated. Correlations that make electrons heavier are left out."], "structure": {"cell": {"a": 3.385, "c": 25.192}, "sites": [["Zr", "4e", 0, 0, 0.1526], ["Zr", "4e", 0, 0, 0.4263], ["Ag", "2a", 0, 0, 0], ["Ag", "4e", 0, 0, 0.2803]], "relaxed_in": "r²SCAN", "starting_structure": "a calculated one from the Alexandria database"}, "values": {"plasma_frequency_eV": 3.52, "rms_fermi_velocity_1e5_m_per_s": 4.44, "resistivity_times_mean_free_path_1e-16_ohm_m2": 18.3, "lowest_plasma_frequency_eV": 2.8, "highest_plasma_frequency_eV": 3.83, "resistivity_times_mean_free_path_along_best_axis_1e-16_ohm_m2": 15.1, "resistivity_times_mean_free_path_along_worst_axis_1e-16_ohm_m2": 31.6}, "ground_state": {"method": "r²SCAN", "program": "dft", "energy_above_hull_meV_per_atom": 16, "magnetic_order": "none"}, "notes_on_the_results": {"notes": ["The plasma frequency is 3.83 eV in the ab plane and 2.80 along c, with a root mean square of 3.52. On their own k-mesh, these sums have 0.50 states per eV and atom at the Fermi level.", "The resistivity times λ is 15.1 × 10⁻¹⁶ Ω m² in the ab plane and 31.6 along c, with a harmonic mean of 18.3."]}, "run_times": {"this_property": ["r²SCAN single point with band energies, 2 runs (7 atoms, 288 k-points): 14 s (bands at 65 k-points) and 19 s (bands at 157 k-points) on 4 vCPUs (AMD EPYC).", "r²SCAN single point with band energies, 3 runs (7 atoms, 288 k-points): from 11 s (bands at 370 k-points) to 13 s (bands at 320 k-points) on 16 vCPUs (AMD EPYC), summing to 37 s.", "BoltzTraP2, band interpolation and Boltzmann transport, 3 runs (7 atoms, 5 bands): from 3 s (65 irreducible k-points) to 4 s (370 irreducible k-points) on 4 vCPUs (AMD EPYC), summing to 10 s.", "Together these used 13 vCPU-minutes."]}}